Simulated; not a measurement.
{"formula": "RbKNaH3", "space_group": "P2_1/m", "property": "orbital make-up of the electronic states", "method": {"name": "r²SCAN, with Löwdin's projections of the states", "program": "our DFT code", "known_error": "In our tests on 61 crystals, our DFT code and VASP agreed within 0.05 eV on a centre and 1 point on a share nine times in ten, but another choice of orbitals often changes a share by 10 to 60% of itself, and typically moves a centre by 0.1 eV, or by 0.3 for an early metal's d and 0.7 for a metal's p."}, "notes": ["Our DFT code projects the states on free atoms' orbitals, made orthogonal by Löwdin's method, and our own script averages over energy, so counts and shares are approximate.", "A shell's centre is the mean energy of the middle 80% of its filled states, over all its element's atoms, and its marks are the means around their 10% and 90% points. Its count includes its share of the bonds, so a formally empty shell has one too.", "Energies are from the valence-band top, and states are counted down to −12 eV, or −17 for Rb 4p and K 3p. A shell may have gaps between its marks, so its centre is a mean and needn't be a level. Weight in a distant band can pull a mark far out, and the centre too.", "The shares of the highest filled and the lowest empty state are means over any states that are degenerate with them. Those within 0.3 eV can differ, since a flatter band nearby can outweigh that state.", "These states are calculated without spin–orbit coupling, which would split Rb 4p.", "The remaining notes are on the crystal's structure and ground state.", "The gap in r²SCAN is typically 20 to 30% too narrow, by our tests."], "caution": "Some of these results are doubtful; see the notes after them.", "values": {"filled_shells": {"Rb 4p": {"electrons_per_atom": 6.0, "centre_eV": -10.51, "lower_mark_eV": -10.7, "upper_mark_eV": -10.3}, "K 3p": {"electrons_per_atom": 6.0, "centre_eV": -13.05, "lower_mark_eV": -13.2, "upper_mark_eV": -12.9}, "H 1s": {"electrons_per_atom": 1.6, "centre_eV": -0.61, "lower_mark_eV": -1.5, "upper_mark_eV": -0.1}}, "shares_within_0.3_eV_of_the_valence_band_top_percent": {"H 1s": 92, "the rest": 8}, "shares_within_0.3_eV_of_the_conduction_band_bottom_percent": {"H 1s": 3, "the rest": 97}, "shares_of_the_highest_filled_state_percent": {"H 1s": 95, "the rest": 5}, "shares_of_the_lowest_empty_state_percent": {"the rest": 100}}, "structure": {"cell": {"a": 6.693, "b": 3.926, "c": 9.725, "beta": 101.05}, "sites": [["Rb", "2e", 0.1542, 0.25, 0.1839], ["K", "2e", 0.7368, 0.25, 0.4469], ["Na", "2e", 0.3707, 0.25, 0.8602], ["H", "2e", 0.0635, 0.25, 0.6763], ["H", "2e", 0.5411, 0.25, 0.675], ["H", "2e", 0.7083, 0.25, 0.0313]], "relaxed_in": "r²SCAN", "starting_structure": "a calculated one from the Alexandria database"}, "ground_state": {"method": "r²SCAN", "program": "our DFT code", "energy_above_hull_meV_per_atom": 22, "magnetic_order": "none"}, "notes_on_the_results": {"notes": ["The highest energy at which Rb 4p holds most of the states is −10.20 eV, and the next band begins 7.65 eV above that. The highest energy at which K 3p holds most of the states is −12.90 eV, and the next band begins 2.10 eV above that.", "The rest of the states lies in shells that aren't named, such as most elements' outer s, or in no orbital, as between the atoms. At the conduction-band bottom it is so large that the named shells are a poor description. Most metals' empty p shells aren't projected on, so their neighbours' counts and shares take in part of that weight."]}, "run_times": {"this_property": ["Our DFT code, r²SCAN single point with density of states (12 atoms, 84 k-points, 756-point k-mesh for the density of states): 19 s on 16 vCPUs (Intel Xeon)."]}}